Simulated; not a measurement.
{"formula": "LiAlO2", "space_group": "R-3m", "property": "lattice thermal conductivity", "of": {"temperature_K": 300}, "method": {"name": "the phonons' Boltzmann equation with three-phonon, four-phonon and isotope scattering, and wave-like tunnelling between branches, on forces from r²SCAN", "program": "The DFT code, phono3py 4.13 and FourPhonon 1.3, with our own scripts for the force constants", "known_error": "In our test of r²SCAN near 300 K on 44 crystals that are bonded in three dimensions, it lay typically 13% above single crystals' measured values and 50% above polycrystals', and one in ten was off by a factor of 2."}, "notes": ["The conductivity is a mean over directions, for the perfect lattice as it is at 0 K, whether or not that survives to this temperature.", "The force constants were fitted to the forces in 108 randomly displaced supercells, with Born charges found by perturbation theory with r²SCAN.", "The strongest bonds set the cubic forces' share, which says little of a loosely held atom.", "The carriers' medians are weighted by the heat that each mode carries, and that of the free path needn't be the product of the other two. These medians follow whichever modes still carry the heat, so more scattering can raise them.", "The carriers' speed along a direction is only its part that way, and the figures that name no direction are of the mean.", "Branches are counted from the lowest at each wavevector.", "The phonons' mesh has 3,969 wavevectors, and a listed mode's share of the heat is that of all its equivalent wavevectors together. The modes nearest Γ also stand for the longer waves that the mesh misses, so their shares, and those of the lowest frequencies, depend on the mesh. The four-phonon rates are sampled at random, so the lifetime and share of a mode that is scattered mostly that way can be far off.", "Tunnelling between branches is in the conductivity, and is left out of the shares of the heat and of the medians.", "The grains' walls are taken to scatter every phonon. The values by axis within one grain include tunnelling.", "The crystal is taken as perfectly ordered, and any mixing of its elements on one kind of site, as in a solid solution, would usually lower the conductivity, and greatly if their masses differ widely.", "Wavevectors q are in the reciprocal axes of the conventional cell.", "The remaining notes are on the crystal's structure and ground state.", "The measured crystal that matches it was made under high pressure, and may be only metastable at normal pressure.", "The gap in r²SCAN is typically 20 to 30% too narrow, by our tests."], "structure": {"cell": {"a": 2.797, "c": 14.162}, "sites": [["Li", "3a", 0, 0, 0], ["Al", "3b", 0, 0, 0.5], ["O", "6c", 0, 0, 0.2385]], "relaxed_in": "r²SCAN", "starting_structure": "a measured one from the Crystallography Open Database"}, "values": {"conductivity_W_per_m_K": 24, "conductivity_by_axis_W_per_m_K": {"a": 30, "b": 30, "c": 11}, "isotopically_pure_conductivity_W_per_m_K": 25, "conductivity_in_100_nm_grains_W_per_m_K": 18, "conductivity_by_axis_within_one_100_nm_grain_W_per_m_K": {"a": 24, "b": 24, "c": 7.7}, "frequency_below_which_heat_is_carried_in_100_nm_grains_cm-1": {"50%": 248, "90%": 495}, "percent_of_heat_by_the_lowest_three_branches_in_100_nm_grains": 68, "lattice_thermal_diffusivity_mm2_per_s": 6.8, "isochoric_heat_capacity_MJ_per_m3_K": 3.5, "heat_carriers": {"median_free_path_nm": 16, "median_speed_km_per_s": 5.8, "median_lifetime_ps": 2.8, "percent_of_heat_capacity_that_carries_half_the_heat": 3.2}, "heat_carriers_along_the_best_direction": {"median_speed_km_per_s": 4.6, "median_lifetime_ps": 2.5, "percent_of_heat_capacity_that_carries_half_the_heat": 2.3}, "heat_carriers_along_the_worst_direction": {"median_speed_km_per_s": 4.1, "median_lifetime_ps": 4.9, "percent_of_heat_capacity_that_carries_half_the_heat": 0.57}, "frequency_below_which_heat_is_carried_cm-1": {"50%": 212, "90%": 472}, "percent_of_heat_by_frequency_cm-1": {"0 to 100": 19, "100 to 200": 25, "200 to 300": 24, "300 to 400": 15, "400 to 500": 9, "500 to 600": 4, "over 600": 3}, "percent_of_heat_by_branch": {"1": 15, "2": 32, "3": 27, "4": 6, "5": 4, "6": 2, "7 to 12": 13}, "modes_that_carry_the_most_heat": [{"branch": 3, "at": "q = (1/21, 0, 0)", "equivalent_wavevectors": 6, "frequency_cm-1": 76, "speed_km_per_s": 12, "lifetime_ps": 24, "percent_of_heat": 4.4}, {"branch": 2, "at": "q = (1/21, 0, 0)", "equivalent_wavevectors": 6, "frequency_cm-1": 45, "speed_km_per_s": 7.0, "lifetime_ps": 36, "percent_of_heat": 2.4}, {"branch": 2, "at": "q = (1/21, 0, 1/3)", "equivalent_wavevectors": 6, "frequency_cm-1": 69, "speed_km_per_s": 6.6, "lifetime_ps": 27, "percent_of_heat": 1.7}, {"branch": 2, "at": "q = (0, 1/21, 1/3)", "equivalent_wavevectors": 6, "frequency_cm-1": 68, "speed_km_per_s": 6.7, "lifetime_ps": 23, "percent_of_heat": 1.5}, {"branch": 3, "at": "q = (0, 0, 1/3)", "equivalent_wavevectors": 2, "frequency_cm-1": 70, "speed_km_per_s": 8.7, "lifetime_ps": 26, "percent_of_heat": 1.2}, {"branch": 3, "at": "q = (1/21, 1/21, 0)", "equivalent_wavevectors": 6, "frequency_cm-1": 129, "speed_km_per_s": 11, "lifetime_ps": 9.4, "percent_of_heat": 1.2}, {"branch": 1, "at": "q = (1/21, 0, 1/3)", "equivalent_wavevectors": 6, "frequency_cm-1": 63, "speed_km_per_s": 6.5, "lifetime_ps": 19, "percent_of_heat": 1.2}, {"branch": 2, "at": "q = (1/21, 1/21, 0)", "equivalent_wavevectors": 6, "frequency_cm-1": 81, "speed_km_per_s": 7.2, "lifetime_ps": 19, "percent_of_heat": 1.1}], "heat_capacity_weighted_anharmonic_linewidth_percent_of_frequency": 1.4, "cubic_forces_at_classical_thermal_displacements_percent_of_harmonic": 13, "four_phonon_percent_of_heat_carrying_phonons_scattering": 15, "tunnelling_percent_of_conductivity": 2}, "measured": ["Measured on LiAlO2 (P41212): thermal conductivity 13.5 W/(m K) (300 K, experimental value quoted from Ortiz et al.)."], "ground_state": {"method": "r²SCAN", "program": "dft", "energy_above_hull_meV_per_atom": 0, "magnetic_order": "none"}, "notes_on_the_results": {"notes": ["The conductivity would be 26% higher without four-phonon scattering, and 3% lower in the relaxation-time approximation.", "Our own correction for the longest sound waves, which phono3py's mesh samples poorly, gives 6% of the conductivity.", "By the fitted force constants, the lowest optical mode at Γ is 257 cm⁻¹, moving the atoms mostly perpendicular to c, with 89% of its kinetic energy on Li; and the lowest mode of the waves that double the cell, at q = (0, 0, 3/2), is 110 cm⁻¹, moving the atoms mostly perpendicular to c, with 51% of its kinetic energy on O and 49% on Al. A mode can be low because its atoms are heavy, so these shares needn't show which atom is held most loosely.", "A separate calculation of its harmonic spectrum, by frozen waves, found no imaginary mode at its own wavevectors."]}, "run_times": {"this_property": ["Drawing of randomly displaced supercells: 2 s on 4 vCPUs (Intel Xeon).", "r²SCAN single point, 112 runs: from 4 s (20 atoms, 18 k-points) to 10 s (32 atoms, 24 k-points) on 4 vCPUs (AMD EPYC), summing to 12 min.", "r²SCAN DFPT permittivity and Born charges with their ground state (4 atoms, 256 k-points, further k-points of its own for the field's response): 10 s on 4 vCPUs (AMD EPYC).", "phono3py and FourPhonon, phonon Boltzmann transport with three-phonon scattering and randomly sampled four-phonon processes, after a fit of force constants to given forces (4 atoms, 3,969 three-phonon q-points): 4.9 min on 16 vCPUs (AMD EPYC).", "Together these used 2.1 vCPU-hours."]}}